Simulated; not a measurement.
{"material": "amorphous Al₅₂Hf₄₈ oxide", "family": "amorphous high-κ oxides", "design": {"base": "Al", "second": "Hf", "second_percent": 48, "third": null, "third_percent": 0, "fourth": null, "fourth_percent": 0, "nitrogen": 0}, "nominal_atomic_percent": {"Al": 18.98, "Hf": 17.52, "O": 63.5}, "method": "One cell of this glass, which learned potentials quenched from the melt and DFT then relaxed. One cell's values scatter about the glass's. Springs kept the hot anions from pairing. So fast a quench leaves more disorder than a real glass has, and the composition may really crystallise or unmix. VASP then calculated the cells in r²SCAN+rVV10 at one k-point, without spin. A cell counts as relaxed if no force is over 0.15 eV/Å. A learned potential proposes how the ions follow a strain or a field, and directions in which it slides are pinned. That can leave one cell's modulus a fifth too high. The moduli are Voigt's averages, an upper bound. Neighbours are counted within 1.32 times the cation's usual distance to its three nearest anions, and their means are over the cations. The mean bond length averages each kind of bond's median. The formation energy is from the elements' crystals and molecules, whose runs had their own cutoff and k-meshes, with no correction. The electrons' responses are plain r²SCAN's. The spectrum is of independent electrons on a finer mesh, with the empty bands raised by HSE06's shift. Tauc's line is fitted where α is 30,000 to 200,000 per cm, and no gap is given where it ends well below the cells' lowest transitions. The index is at 633 nm, from ε∞ in a finite field, with that spectrum's dispersion.", "check_against_measurements": {"summary": "Against measurements on dense films and bulk glasses of oxides and oxynitrides, this method's mean error, and its root-mean-square error in a change, were: density 1% low and 5% (45 cases); Young's modulus 18% low and 21% (29 cases); index 1% high and 3% (34 cases); dielectric constant κ 3% low and 37% (76 cases); Tauc gap 13% low and 23% (31 cases, and 1 with no value). Over amorphous materials of all sorts, they were 1% high and 2% for 50 bond lengths, and 1% high and 13% for 53 coordination numbers. No formation energy or thermal conductivity was compared.", "properties": {"density": {"bar": "met", "least_change_taken_as_resolved": "12%"}, "Young's modulus": {"bar": "missed, with an error in a change of 21% (23% among films), against a bar of 11% and 64% for predicting no change", "least_change_taken_as_resolved": "26%"}, "refractive index": {"bar": "missed, with an error in a change of 4.1% among films, against a bar of 3.5% and 19% for predicting no change", "least_change_taken_as_resolved": "7%"}, "dielectric constant κ": {"bar": "missed, with an error in a change of 37% (45% among films), against a bar of 15% and 90% for predicting no change", "least_change_taken_as_resolved": "57%"}, "Tauc gap": {"bar": "missed, with an error in a change of 23%, against a bar of 9% and 39% for predicting no change", "least_change_taken_as_resolved": "26%"}, "mean bond length": {"bar": "missed, with an error in a change of 2.7% among films, against a bar of 2% and 22% for predicting no change", "least_change_taken_as_resolved": "4%"}, "mean coordination number": {"bar": "missed, with an error in a change of 13% (15% among films), against a bar of 10% and 69% for predicting no change", "least_change_taken_as_resolved": "17%"}}}, "atoms_in_the_cell": {"Al": 20, "Hf": 18, "O": 66}, "density_g_per_cm3": 6.762, "youngs_modulus_gpa": 183.009, "mean_coordination": 5.658, "mean_bond_length_angstrom": 1.983, "formation_energy_ev_per_atom": -3.491, "bulk_modulus_gpa": 155.642, "shear_modulus_gpa": 70.171, "failures": [], "structure_from_the_learned_potential": {"cubic_cell_side_angstrom": 10.588, "positions_angstrom": {"Al": [[4.411, 8.545, 10.159], [0.426, 7.7, 5.381], [7.091, 9.11, 9.345], [1.976, 2.013, 6.871], [10.069, 7.605, 8.761], [4.198, 3.624, 9.06], [2.316, 6.339, 3.06], [0.098, 10.401, 7.703], [1.291, 9.462, 9.958], [9.127, 3.62, 0.933], [0.118, 6.525, 0.69], [3.156, 5.837, 0.177], [7.867, 3.256, 4.16], [6.442, 9.309, 3.758], [3.354, 4.989, 6.424], [8.601, 3.317, 8.923], [5.091, 1.085, 0.101], [5.386, 1.624, 2.711], [5.294, 7.024, 2.206], [0.534, 1.969, 10.168]], "Hf": [[0.68, 4.25, 4.668], [5.863, 5.949, 5.094], [3.801, 8.281, 5.045], [2.778, 7.832, 7.798], [4.795, 0.207, 7.848], [6.117, 4.23, 1.203], [0.308, 9.055, 2.423], [7.872, 0.835, 6.453], [8.683, 5.363, 6.233], [3.216, 9.829, 2.365], [0.989, 4.505, 8.438], [2.57, 2.637, 2.514], [8.274, 6.162, 2.672], [10.559, 0.675, 4.376], [7.767, 8.309, 6.393], [4.758, 2.604, 5.5], [8.099, 0.61, 1.362], [6.975, 5.998, 9.314]], "O": [[3.505, 1.245, 6.662], [2.083, 5.872, 7.415], [3.864, 1.761, 3.906], [9.567, 1.906, 0.791], [7.309, 6.066, 0.748], [9.822, 5.143, 1.41], [9.279, 4.554, 4.283], [1.971, 8.274, 5.956], [0.419, 0.349, 9.368], [5.523, 4.615, 9.708], [4.41, 4.523, 5.0], [6.28, 2.389, 4.083], [9.78, 7.228, 6.685], [8.027, 9.984, 10.514], [0.811, 8.75, 8.205], [4.129, 6.626, 6.35], [8.525, 1.918, 7.958], [2.145, 8.196, 3.207], [1.824, 6.337, 1.269], [6.905, 6.486, 6.98], [10.455, 4.396, 6.655], [2.756, 4.463, 9.733], [1.674, 9.764, 1.038], [3.021, 9.483, 9.274], [4.102, 6.78, 3.638], [4.535, 3.218, 1.935], [5.427, 10.15, 9.839], [7.105, 4.261, 5.534], [6.801, 7.948, 2.622], [1.705, 2.294, 0.827], [10.444, 9.101, 4.495], [6.408, 1.895, 0.947], [8.313, 7.809, 8.783], [10.211, 3.485, 9.693], [4.308, 3.835, 7.36], [4.484, 1.887, 9.283], [9.18, 9.917, 7.021], [2.175, 3.542, 5.955], [4.578, 5.762, 1.181], [9.569, 10.563, 2.639], [6.588, 0.165, 2.686], [0.132, 6.075, 9.44], [8.333, 4.883, 8.191], [1.642, 0.15, 3.357], [0.739, 0.822, 6.378], [5.924, 7.751, 9.569], [1.533, 2.523, 8.467], [4.357, 8.429, 1.33], [2.175, 4.511, 3.173], [7.576, 9.855, 5.048], [4.135, 9.126, 6.965], [0.739, 2.46, 3.76], [7.751, 3.755, 10.385], [1.0, 6.271, 4.457], [5.976, 1.431, 6.707], [4.582, 9.689, 3.87], [8.833, 1.839, 4.911], [6.291, 5.503, 3.064], [4.108, 0.803, 1.511], [0.037, 8.231, 10.516], [3.402, 7.104, 9.594], [7.916, 3.666, 2.354], [5.924, 8.051, 5.158], [6.732, 9.745, 7.664], [8.101, 6.776, 4.743], [9.846, 7.402, 2.213]]}}, "structure_relaxed_by_dft": {"cubic_cell_side_angstrom": 10.569, "positions_angstrom": {"Al": [[4.4, 8.534, 10.147], [0.425, 7.69, 5.369], [7.07, 9.096, 9.329], [1.96, 2.003, 6.859], [10.053, 7.599, 8.754], [4.188, 3.613, 9.04], [2.309, 6.328, 3.061], [0.078, 10.39, 7.691], [1.305, 9.459, 9.931], [9.117, 3.611, 0.931], [0.114, 6.509, 0.704], [3.15, 5.826, 0.185], [7.846, 3.247, 4.154], [6.432, 9.293, 3.749], [3.337, 4.979, 6.4], [8.579, 3.299, 8.911], [5.086, 1.086, 0.101], [5.371, 1.62, 2.718], [5.287, 7.016, 2.198], [0.535, 1.97, 10.138]], "Hf": [[0.674, 4.234, 4.645], [5.849, 5.932, 5.085], [3.799, 8.271, 5.04], [2.779, 7.816, 7.778], [4.78, 0.198, 7.845], [6.107, 4.211, 1.204], [0.314, 9.04, 2.375], [7.842, 0.831, 6.439], [8.677, 5.352, 6.223], [3.213, 9.824, 2.379], [0.985, 4.503, 8.432], [2.557, 2.614, 2.51], [8.268, 6.145, 2.674], [10.526, 0.656, 4.362], [7.759, 8.289, 6.373], [4.732, 2.595, 5.504], [8.082, 0.614, 1.356], [6.967, 5.988, 9.293]], "O": [[3.488, 1.228, 6.655], [2.075, 5.861, 7.397], [3.848, 1.737, 3.9], [9.556, 1.897, 0.788], [7.309, 6.052, 0.74], [9.817, 5.121, 1.425], [9.254, 4.552, 4.271], [1.967, 8.268, 5.949], [0.414, 0.352, 9.35], [5.513, 4.604, 9.68], [4.395, 4.513, 4.98], [6.26, 2.383, 4.085], [9.775, 7.211, 6.682], [8.025, 9.957, 10.494], [0.807, 8.74, 8.2], [4.116, 6.612, 6.334], [8.542, 1.896, 7.943], [2.136, 8.189, 3.195], [1.823, 6.324, 1.274], [6.894, 6.473, 6.968], [10.447, 4.384, 6.64], [2.752, 4.46, 9.713], [1.7, 9.767, 1.022], [3.035, 9.487, 9.242], [4.091, 6.767, 3.627], [4.519, 3.218, 1.939], [5.43, 10.128, 9.834], [7.09, 4.252, 5.523], [6.789, 7.934, 2.618], [1.707, 2.288, 0.813], [10.435, 9.084, 4.469], [6.397, 1.9, 0.949], [8.297, 7.8, 8.77], [10.185, 3.492, 9.689], [4.289, 3.822, 7.338], [4.473, 1.881, 9.265], [9.154, 9.887, 7.003], [2.175, 3.523, 5.932], [4.583, 5.755, 1.169], [9.549, 10.535, 2.621], [6.577, 0.172, 2.684], [0.112, 6.065, 9.436], [8.307, 4.854, 8.169], [1.636, 0.161, 3.337], [0.728, 0.815, 6.362], [5.897, 7.732, 9.534], [1.518, 2.521, 8.455], [4.351, 8.418, 1.337], [2.167, 4.501, 3.161], [7.566, 9.843, 5.033], [4.14, 9.099, 6.952], [0.729, 2.45, 3.744], [7.735, 3.741, 10.371], [1.008, 6.261, 4.456], [5.959, 1.439, 6.712], [4.587, 9.682, 3.877], [8.815, 1.839, 4.897], [6.285, 5.495, 3.06], [4.102, 0.81, 1.507], [0.058, 8.228, 10.524], [3.365, 7.107, 9.596], [7.901, 3.654, 2.355], [5.919, 8.033, 5.145], [6.715, 9.739, 7.651], [8.105, 6.777, 4.742], [9.825, 7.384, 2.211]]}}, "run_times": ["melt and quench on the learned potential PET-MAD-S 1.6, 6 runs (96 to 104 atoms): 3,528 to 4,464 s each on 4 vCPUs (Intel Xeon).", "r²SCAN+rVV10 relaxation in VASP, 6 runs (96 to 104 atoms): 186 to 567 s each on 16 vCPUs (AMD EPYC, Intel Xeon).", "r²SCAN response to a field in VASP, 4 runs (96 to 104 atoms): 713 to 1,488 s each on 16 vCPUs (AMD EPYC, Intel Xeon).", "r²SCAN+rVV10 force constants in VASP, 4 runs (96 to 104 atoms): 436 to 509 s each on 16 vCPUs (Intel Xeon).", "r²SCAN+rVV10 elastic constants in VASP, 6 runs (96 to 104 atoms): 634 to 1,159 s each on 16 vCPUs (AMD EPYC, Intel Xeon).", "HSE06 levels in VASP, 4 runs (96 to 104 atoms): 112 to 188 s each on 16 vCPUs (AMD EPYC, Intel Xeon).", "r²SCAN optical spectrum in VASP, 4 runs (96 to 104 atoms): 431 to 825 s each on 16 vCPUs (AMD EPYC, Intel Xeon)."]}